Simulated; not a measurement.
{"material": "amorphous SiO₂/largely crystalline HfO₂ with an oxide layer of Sr", "family": "dipole layers between amorphous silica and largely crystalline hafnia", "design": {"dopant": "Sr", "codopant": null, "share": 50}, "added_cations_1e14_per_cm2": {"Sr": 7.26}, "method": "Learned potentials made this structure. NEP89 quenched the two films, and PET-MAD relaxed them, and then, with every mass set to 25 u, melted the middle of the stack at 5000 K, held it at 3200 K for 4.5 ps, cooled it to 1400 K in 9 ps and then to 100 K, and relaxed it. r²SCAN at 500 eV (PAW, Γ point, dipole correction) then relaxed it for up to 12 steps, towards 0.12 eV/Å. Atoms tagged 0 stayed where the potentials put them, and those tagged 2 moved as one body. The undoped stacks' and crystalline oxides' values were calculated beforehand in the DFT code, with the same PAW files. A threshold shift is the vacuum step of a blank, which is the same stack with a layer of HfO₂, less this stack's.", "check_against_measurements": "This method missed its check: for six elements, differences between mean shifts were 0.32 V off, where 0.25 was allowed and predicting no change gives 0.44. That supports a large change's direction, and not its size. The other quantities are unchecked. Measured with Sr alone, in other stacks: the most negative of five caps of unknown dose (Kirsch et al., Applied Physics Letters, 2008), whose shifts were 0.25 to 0.6 V in size (Sivasubramani et al., VLSI Symposium 2007).", "limits": "There is no silicon channel, gate metal or fixed charge, and the layer was put at the interface by hand. The potentials have no explicit long-range electrostatics. PET-MAD's energies favour large dipoles more than r²SCAN's do, so it probably exaggerates differences between layers. The slab's free faces can set its gap. The melt's height is fixed by an assumed volume for each oxide, which the added thickness mostly repeats.", "note": "This is one small glass. Its step scatters from glass to glass by 0.6 to 1.2 V, depending on the layer, so only the mean of many is a prediction. A state's shares are as the DFT code divides it among the atoms, and another division would give other shares.", "zero_of_the_shifts": "The blank only adds HfO₂ to HfO₂, which should shift nothing, yet its vacuum step lies 0.26 ± 0.05 V from that of the stack with no layer, for an unknown cause. So the zero of these shifts is unsure by about that much, and those from the blank were mostly more negative than the measured ones.", "threshold_shift_of_all_cells_V": {"mean": -1.185, "standard_error": 0.085, "cells": 127, "mean_from_the_stack_with_no_layer": -0.909}, "r2SCAN": {"vacuum_step_hafnia_less_silica_eV": 1.309, "slab_gap_eV": 2.805, "highest_filled_state_shares": {"Si": 0.0, "O": 0.95, "Hf": 0.04, "Sr": 0.0}, "lowest_empty_state_shares": {"Si": 0.2, "O": 0.69, "Hf": 0.0, "Sr": 0.11}, "threshold_shift_V": -2.27, "largest_force_left_eV_per_angstrom": 0.067, "dopants": {"Sr": {"effective_coordination_number": 5.1, "oxygen_bond_angstrom": 2.506, "share_of_its_oxygens_on_Si": 0.62, "share_of_its_oxygens_on_Hf": 0.47}}, "Si_O_Si_bridges": 41, "oxygens_on_one_Si": 14, "O_O_bonds": 0}, "structure_from_the_learned_potentials": {"cell_angstrom": [10.5, 10.5, 29.0], "elements": "Si O Si O O Si Si O Si O O O O Si O Si O O O O Si O Si O O Si Si Si O O O O Si O O Si O O O Si O O O Si O Si O O O O O O O Si Si O O O O O O O Si Si Si O Si O O Si O O Hf Hf Hf Hf Hf O O O Hf Hf O Hf Hf O O O O O O Hf O O O O O O Hf Hf O Hf O O O O O O Hf O O O Hf O Hf O Hf Hf O O O O O Hf O Hf O O O O O Hf Hf O Hf Hf O O O O O O O O Sr Sr Sr Sr O Sr O O O Sr O O O Sr O Sr", "tags": "1111001010010000000001011110000101010010101000101011001100011111111100112221222221112211211212121111121211121212221211212212121212211221211121221111111111111111", "positions_angstrom": [[7.834, 5.112, 8.889], [3.236, 6.672, 11.386], [7.647, 3.927, 11.883], [1.211, 7.947, 12.56], [0.617, 8.298, 5.742], [5.634, 7.336, 8.423], [5.147, 9.597, 16.696], [6.863, 6.361, 8.873], [1.677, 6.595, 11.864], [8.092, 10.269, 7.819], [0.619, 5.64, 5.878], [4.939, 7.711, 9.836], [3.835, 1.949, 5.252], [0.667, 4.243, 6.708], [4.625, 6.351, 7.597], [8.202, 0.136, 6.224], [4.425, 3.103, 7.494], [7.179, 9.641, 5.412], [0.771, 4.534, 8.307], [8.822, 2.155, 8.453], [4.677, 1.736, 8.332], [4.228, 1.081, 12.264], [8.435, 2.931, 7.086], [4.392, 8.915, 12.192], [1.524, 3.177, 14.258], [1.395, 3.624, 12.71], [3.24, 1.79, 11.126], [1.352, 7.004, 6.338], [7.817, 1.752, 6.101], [5.42, 7.312, 5.251], [9.778, 3.491, 6.386], [5.819, 6.756, 12.239], [3.579, 0.453, 5.895], [4.552, 5.556, 14.312], [2.006, 3.444, 6.276], [7.983, 0.734, 11.956], [9.753, 10.49, 5.744], [1.272, 7.04, 7.972], [9.09, 0.017, 12.813], [5.799, 8.831, 5.817], [4.742, 10.289, 10.026], [2.869, 7.014, 5.79], [7.829, 2.344, 12.128], [7.788, 0.97, 8.867], [6.238, 1.427, 8.656], [0.658, 9.84, 6.24], [7.751, 4.261, 10.273], [2.009, 0.063, 5.686], [9.282, 5.9, 8.786], [0.725, 9.852, 7.849], [8.351, 0.575, 10.323], [6.576, 10.418, 12.096], [3.978, 0.544, 7.473], [3.627, 3.347, 6.098], [8.663, 5.378, 14.298], [2.056, 0.761, 10.76], [5.976, 8.555, 7.41], [4.214, 4.76, 5.499], [7.401, 4.099, 7.609], [1.479, 5.304, 12.814], [9.057, 5.802, 17.905], [3.938, 2.242, 9.712], [5.86, 5.575, 13.402], [0.399, 6.003, 8.937], [5.042, 10.33, 11.563], [2.756, 3.15, 11.878], [4.623, 7.484, 11.431], [9.246, 4.22, 15.217], [4.566, 9.791, 5.334], [4.319, 6.324, 5.994], [6.161, 4.232, 12.518], [0.798, 6.364, 10.448], [6.831, 4.37, 22.217], [9.419, 2.617, 23.316], [4.168, 9.62, 23.309], [2.629, 4.322, 18.382], [9.421, 9.617, 23.313], [8.272, 0.871, 23.741], [5.422, 6.118, 21.733], [2.7, 6.119, 21.928], [1.585, 4.37, 22.22], [5.281, 6.134, 19.621], [1.314, 4.333, 20.057], [10.437, 2.649, 19.627], [9.418, 6.116, 23.315], [5.462, 4.373, 23.692], [9.332, 7.885, 19.589], [3.734, 2.534, 17.972], [0.212, 7.872, 23.682], [6.234, 5.696, 17.786], [6.54, 0.808, 20.105], [1.585, 7.87, 22.212], [9.245, 4.318, 19.913], [8.27, 4.37, 23.744], [2.829, 7.477, 16.099], [0.211, 4.366, 23.69], [8.628, 4.971, 12.659], [1.284, 0.945, 19.954], [2.474, 7.851, 18.422], [2.436, 0.875, 18.16], [3.946, 7.975, 19.861], [6.834, 7.865, 22.214], [4.088, 4.307, 19.801], [2.698, 2.622, 21.932], [3.998, 0.762, 19.708], [3.869, 9.528, 17.784], [3.127, 4.634, 16.389], [0.173, 2.612, 21.734], [5.092, 2.523, 19.576], [7.952, 6.116, 21.922], [6.48, 7.858, 19.941], [5.419, 2.628, 21.733], [6.835, 0.87, 22.214], [2.698, 9.621, 21.921], [10.322, 9.621, 19.553], [5.461, 0.872, 23.681], [7.854, 0.96, 18.522], [5.16, 9.578, 19.664], [8.272, 7.863, 23.741], [1.267, 6.105, 18.072], [7.947, 2.622, 21.927], [3.021, 7.874, 23.739], [9.237, 0.927, 19.987], [4.168, 2.622, 23.318], [1.294, 7.806, 20.084], [1.582, 0.87, 22.214], [9.063, 10.011, 17.868], [3.021, 0.868, 23.74], [6.296, 10.04, 17.823], [0.17, 9.621, 21.728], [5.462, 7.87, 23.685], [4.422, 6.265, 16.257], [7.809, 4.324, 18.415], [3.021, 4.373, 23.749], [4.17, 6.12, 23.318], [10.323, 6.118, 19.55], [5.421, 9.616, 21.725], [2.091, 0.836, 16.157], [6.512, 2.597, 18.146], [6.612, 4.473, 20.08], [0.177, 6.115, 21.735], [9.499, 6.748, 14.463], [0.212, 0.865, 23.688], [7.944, 9.617, 21.932], [2.561, 9.399, 9.302], [0.238, 1.952, 9.97], [2.757, 9.471, 14.591], [3.715, 2.491, 15.294], [5.539, 8.062, 16.301], [10.434, 2.139, 15.797], [3.785, 6.209, 18.223], [4.799, 0.058, 15.49], [1.2, 2.728, 17.988], [1.005, 5.668, 15.502], [9.019, 2.587, 17.966], [7.062, 5.806, 14.481], [1.312, 9.537, 18.159], [7.83, 7.829, 17.618], [0.143, 3.179, 11.855], [9.298, 8.164, 12.601]]}, "structure_after_r2SCAN": {"cell_angstrom": [10.5, 10.5, 29.0], "elements": "Si O Si O O Si Si O Si O O O O Si O Si O O O O Si O Si O O Si Si Si O O O O Si O O Si O O O Si O O O Si O Si O O O O O O O Si Si O O O O O O O Si Si Si O Si O O Si O O Hf Hf Hf Hf Hf O O O Hf Hf O Hf Hf O O O O O O Hf O O O O O O Hf Hf O Hf O O O O O O Hf O O O Hf O Hf O Hf Hf O O O O O Hf O Hf O O O O O Hf Hf O Hf Hf O O O O O O O O Sr Sr Sr Sr O Sr O O O Sr O O O Sr O Sr", "tags": "1111001010010000000001011110000101010010101000101011001100011111111100112221222221112211211212121111121211121212221211212212121212211221211121221111111111111111", "positions_angstrom": [[7.856, 5.129, 8.822], [2.97, 6.855, 11.29], [7.593, 3.857, 11.7], [0.836, 7.748, 12.632], [0.617, 8.298, 5.742], [5.634, 7.336, 8.423], [4.754, 9.163, 16.076], [6.863, 6.361, 8.873], [1.435, 6.539, 11.793], [8.092, 10.269, 7.819], [0.619, 5.64, 5.878], [4.834, 7.684, 9.776], [3.835, 1.949, 5.252], [0.667, 4.243, 6.708], [4.625, 6.351, 7.597], [8.202, 0.136, 6.224], [4.425, 3.103, 7.494], [7.179, 9.641, 5.412], [0.771, 4.534, 8.307], [8.822, 2.155, 8.453], [4.677, 1.736, 8.332], [4.305, 1.077, 12.188], [8.435, 2.931, 7.086], [4.375, 8.88, 12.13], [1.005, 2.928, 13.839], [1.149, 3.473, 12.349], [3.228, 1.656, 11.084], [1.352, 7.004, 6.338], [7.817, 1.752, 6.101], [5.42, 7.312, 5.251], [9.778, 3.491, 6.386], [5.597, 6.577, 12.077], [3.579, 0.453, 5.895], [4.127, 5.117, 13.772], [2.006, 3.444, 6.276], [8.003, 0.704, 11.939], [9.753, 10.49, 5.744], [1.272, 7.04, 7.972], [9.111, 0.057, 12.858], [5.799, 8.831, 5.817], [4.862, 10.246, 10.008], [2.869, 7.014, 5.79], [7.82, 2.3, 12.054], [7.788, 0.97, 8.867], [6.238, 1.427, 8.656], [0.658, 9.84, 6.24], [7.837, 4.217, 10.133], [2.009, 0.063, 5.686], [9.254, 5.935, 8.564], [0.725, 9.852, 7.849], [8.352, 0.502, 10.301], [6.632, 10.323, 12.109], [3.978, 0.544, 7.473], [3.627, 3.347, 6.098], [8.228, 5.15, 14.212], [2.143, 0.505, 10.756], [5.976, 8.555, 7.41], [4.214, 4.76, 5.499], [7.401, 4.099, 7.609], [1.317, 5.135, 12.546], [8.553, 5.352, 17.335], [3.854, 2.158, 9.659], [5.529, 5.246, 13.06], [0.341, 6.0, 8.876], [5.091, 10.274, 11.567], [2.632, 2.977, 11.784], [4.466, 7.452, 11.368], [8.805, 3.872, 14.929], [4.566, 9.791, 5.334], [4.319, 6.324, 5.994], [6.01, 4.055, 12.062], [0.591, 6.418, 10.379], [6.337, 3.884, 21.581], [8.925, 2.131, 22.68], [3.674, 9.134, 22.672], [2.177, 3.834, 17.828], [8.927, 9.131, 22.677], [7.778, 0.385, 23.105], [4.928, 5.632, 21.096], [2.207, 5.633, 21.292], [1.091, 3.884, 21.583], [4.828, 5.65, 19.02], [0.828, 3.845, 19.443], [9.963, 2.167, 19.009], [8.924, 5.63, 22.679], [4.968, 3.887, 23.056], [8.852, 7.438, 18.938], [3.288, 2.056, 17.364], [-0.282, 7.386, 23.046], [5.717, 5.217, 17.124], [6.07, 0.337, 19.463], [1.091, 7.384, 21.576], [8.763, 3.821, 19.287], [7.777, 3.884, 23.107], [2.389, 6.967, 15.629], [-0.282, 3.88, 23.053], [8.427, 4.964, 12.539], [0.81, 0.451, 19.328], [2.013, 7.373, 17.808], [1.982, 0.417, 17.585], [3.462, 7.55, 19.231], [6.34, 7.379, 21.577], [3.627, 3.802, 19.216], [2.204, 2.136, 21.296], [3.53, 0.275, 19.079], [3.428, 9.093, 17.096], [2.736, 4.17, 15.84], [-0.32, 2.126, 21.097], [4.651, 2.033, 18.945], [7.458, 5.63, 21.286], [6.004, 7.367, 19.3], [4.925, 2.142, 21.096], [6.341, 0.384, 21.578], [2.204, 9.135, 21.284], [9.872, 9.143, 18.91], [4.967, 0.386, 23.044], [7.414, 0.477, 17.891], [4.705, 9.1, 19.04], [7.778, 7.377, 23.105], [0.802, 5.606, 17.504], [7.453, 2.136, 21.291], [2.528, 7.388, 23.103], [8.766, 0.428, 19.36], [3.675, 2.136, 22.682], [0.792, 7.343, 19.447], [1.088, 0.384, 21.578], [8.645, 9.571, 17.18], [2.527, 0.382, 23.103], [5.887, 9.539, 17.217], [-0.324, 9.135, 21.092], [4.968, 7.384, 23.048], [4.046, 5.766, 15.767], [7.365, 3.827, 17.779], [2.527, 3.887, 23.113], [3.676, 5.634, 22.682], [9.831, 5.653, 18.947], [4.927, 9.13, 21.089], [1.643, 0.446, 15.559], [6.056, 2.107, 17.49], [6.14, 3.988, 19.423], [-0.317, 5.629, 21.099], [8.918, 6.57, 14.555], [-0.282, 0.379, 23.051], [7.45, 9.131, 21.295], [2.721, 9.271, 9.226], [0.299, 1.468, 9.724], [2.293, 9.026, 14.354], [3.327, 2.058, 14.784], [5.086, 7.63, 15.623], [9.964, 1.653, 15.209], [3.308, 5.72, 17.689], [4.463, -0.314, 14.906], [0.754, 2.246, 17.394], [0.617, 5.233, 15.105], [8.57, 2.103, 17.346], [6.593, 5.374, 14.287], [0.874, 9.066, 17.501], [7.408, 7.376, 16.954], [0.056, 3.141, 11.248], [8.96, 8.113, 12.816]]}, "run_times": ["melt and quench of 2 cells with the learned potential PET-MAD, 64 runs (160 atoms): 2,060 to 5,392 s each on 4 vCPUs (AMD EPYC, Intel Xeon).", "r²SCAN relaxation, 127 runs (160 atoms): 83 to 706 s each on 16 vCPUs (AMD EPYC, Intel Xeon).", "HSE06 single point, 4 runs (160 atoms): 406 to 810 s each on 16 vCPUs (AMD EPYC, Intel Xeon)."]}